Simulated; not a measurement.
{"series": "Loss of NMe3 from MF3(NMe3) as a neutral molecule, in the gas", "what_changes": "the central atom, M", "about": "These values are gathered from the members' own records, and the series may have further members that aren't given here. A pair of members is compared in the methods that have both. The methods disagree on it if two put it in opposite orders, each by more than any stated margin, and it's otherwise too close to tell if one is within that margin. Signs are counted likewise. A percentage is null where the mean size is within the margin. Agreement between methods doesn't show that they're right.", "quantities": [{"quantity": "the reaction's enthalpy at 298 K, in kJ/mol", "methods_and_checks": ["Single points, in Gaussian bases, on PBE0-D3(BJ) structures, with shared vibrational and spin–orbit terms. CCSD(T) is in a triple-zeta basis, with MP2's correction to quadruple zeta. A member may never have been made. The check that follows covers only the members that are marked as within it. On 25 measured binding enthalpies of neutral ligands (mostly CO on transition metals, and amines and ethers on group 13), ωB97M-V is off by a mean of 13 kJ/mol (12%), and misses the marks that were set beforehand."], "members": [{"member": "BF3(NMe3)", "note": "It's within the check.", "ωB97M-V": 122.1, "PBE0-D3(BJ)": 115.8, "r²SCAN-D4": 121.4, "ωB97M(2)": 123.8, "CCSD(T)": 124.2}, {"member": "AlF3(NMe3)", "note": "It's within the check.", "ωB97M-V": 191.1, "PBE0-D3(BJ)": 187.9, "r²SCAN-D4": 192.9, "ωB97M(2)": 191.5, "CCSD(T)": 191.2}, {"member": "GaF3(NMe3)", "note": "It's within the check.", "ωB97M-V": 181.4, "PBE0-D3(BJ)": 175.1, "r²SCAN-D4": 183.1, "ωB97M(2)": 184.5, "CCSD(T)": 189.7}, {"member": "InF3(NMe3)", "note": "It's within the check.", "ωB97M-V": 163.5, "PBE0-D3(BJ)": 157.1, "r²SCAN-D4": 162.3, "ωB97M(2)": 167.4, "CCSD(T)": 170.6}], "agreement": {"margin": 4.0, "all methods": {"on_each_member's_sign": {"agree": 4, "disagree": 0}, "on_each_pair's_order": {"agree": 5, "disagree": 0, "too_close_to_tell": 1}}, "PBE0-D3(BJ) against ωB97M-V": {"on_each_member's_sign": {"agree": 4, "disagree": 0}, "on_each_pair's_order": {"agree": 6, "disagree": 0}, "mean_difference": -5.55, "mean_absolute_difference_as_percent_of_the_mean_size": 3.4, "mean_absolute_difference_in_changes_between_members_as_percent_of_their_mean_size": 4.3}, "r²SCAN-D4 against ωB97M-V": {"on_each_member's_sign": {"agree": 4, "disagree": 0}, "on_each_pair's_order": {"agree": 6, "disagree": 0}, "mean_difference": 0.4, "mean_absolute_difference_as_percent_of_the_mean_size": 0.8, "mean_absolute_difference_in_changes_between_members_as_percent_of_their_mean_size": 5.1}, "ωB97M(2) against ωB97M-V": {"on_each_member's_sign": {"agree": 4, "disagree": 0}, "on_each_pair's_order": {"agree": 6, "disagree": 0}, "mean_difference": 2.28, "mean_absolute_difference_as_percent_of_the_mean_size": 1.4, "mean_absolute_difference_in_changes_between_members_as_percent_of_their_mean_size": 5.3}, "CCSD(T) against ωB97M-V": {"on_each_member's_sign": {"agree": 4, "disagree": 0}, "on_each_pair's_order": {"agree": 5, "disagree": 0, "too_close_to_tell": 1}, "mean_difference": 4.4, "mean_absolute_difference_as_percent_of_the_mean_size": 2.7, "mean_absolute_difference_in_changes_between_members_as_percent_of_their_mean_size": 13.2}}}, {"quantity": "the length of the bond that breaks, in Å", "methods_and_checks": ["Relaxed in PBE0-D3(BJ), in the DFT code. On 33 measured gas-phase bond lengths, PBE0-D3(BJ) is off by a mean of 0.009 Å (0.5%), and passes the marks that were set beforehand."], "members": [{"member": "BF3(NMe3)", "PBE0-D3(BJ)": 1.667}, {"member": "AlF3(NMe3)", "PBE0-D3(BJ)": 1.984}, {"member": "GaF3(NMe3)", "PBE0-D3(BJ)": 2.03}, {"member": "InF3(NMe3)", "PBE0-D3(BJ)": 2.253}]}]}